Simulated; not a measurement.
{"series": "P on B's site in BAs, at each charge, as a scatterer of heat", "what_changes": "the charge", "about": "These values are gathered from the members' own records, and the series may have further members that aren't given here. A pair of members is compared in the methods that have both. The methods disagree on it if two put it in opposite orders, each by more than any stated margin, and it's otherwise too close to tell if one is within that margin. Signs are counted likewise. A percentage is null where the mean size is within the margin. Agreement between methods doesn't show that they're right.", "quantities": [{"quantity": "the thermal resistivity that 1e20 defects per cm³ add at 300 K, in m K/kW", "methods_and_checks": ["Each value is from VASP's force constants in that method, our T-matrix for one defect, and phono3py's Boltzmann equation, with our own sum over the three lowest branches. HSE06 and PBEsol take part of their force constants from r²SCAN, so the three aren't independent. Scattering by free carriers is left out, and for dopants that give them the measured added resistivity is typically four times r²SCAN's. For other impurities r²SCAN's is typically off by a factor of 1.6, either way. Both missed our pass mark of 1.5. Defects nearly always lower the conductivity, so the tally of signs says little here."], "members": [{"member": "a charge of +2", "r²SCAN": 2.88, "HSE06": 2.73, "PBEsol": 3.0}, {"member": "a charge of +1", "note": "It's rough in every method, for a reason that its own record gives.", "r²SCAN": 8.38, "HSE06": 8.15, "PBEsol": 7.55}, {"member": "a charge of 0", "note": "It's rough in every method, for a reason that its own record gives.", "r²SCAN": 10.3, "HSE06": 10.1, "PBEsol": 9.31}], "agreement": {"all methods": {"on_each_member's_sign": {"agree": 3, "disagree": 0}, "on_each_pair's_order": {"agree": 3, "disagree": 0}}, "HSE06 against r²SCAN": {"on_each_member's_sign": {"agree": 3, "disagree": 0}, "on_each_pair's_order": {"agree": 3, "disagree": 0}, "mean_difference": -0.193, "mean_absolute_difference_as_percent_of_the_mean_size": 2.7, "mean_absolute_difference_in_changes_between_members_as_percent_of_their_mean_size": 1.1}, "PBEsol against r²SCAN": {"on_each_member's_sign": {"agree": 3, "disagree": 0}, "on_each_pair's_order": {"agree": 3, "disagree": 0}, "mean_difference": -0.567, "mean_absolute_difference_as_percent_of_the_mean_size": 9.0, "mean_absolute_difference_in_changes_between_members_as_percent_of_their_mean_size": 15.0}}}, {"quantity": "the fall in the conductivity, as a mean over directions, at 300 K with 1e20 defects per cm³, in per cent", "methods_and_checks": ["Each value is from VASP's force constants in that method, our T-matrix for one defect, and phono3py's Boltzmann equation, with our own sum over the three lowest branches. HSE06 and PBEsol take part of their force constants from r²SCAN, so the three aren't independent. Scattering by free carriers is left out, and for dopants that give them the measured added resistivity is typically four times r²SCAN's. For other impurities r²SCAN's is typically off by a factor of 1.6, either way. Both missed our pass mark of 1.5. Defects nearly always lower the conductivity, so the tally of signs says little here."], "members": [{"member": "a charge of +2", "r²SCAN": 80.6, "HSE06": 81.5, "PBEsol": 78.9}, {"member": "a charge of +1", "note": "It's rough in every method, for a reason that its own record gives.", "r²SCAN": 92.4, "HSE06": 92.9, "PBEsol": 90.4}, {"member": "a charge of 0", "note": "It's rough in every method, for a reason that its own record gives.", "r²SCAN": 93.7, "HSE06": 94.3, "PBEsol": 92.1}], "agreement": {"margin": 1.0, "all methods": {"on_each_member's_sign": {"agree": 3, "disagree": 0}, "on_each_pair's_order": {"agree": 3, "disagree": 0}}, "HSE06 against r²SCAN": {"on_each_member's_sign": {"agree": 3, "disagree": 0}, "on_each_pair's_order": {"agree": 3, "disagree": 0}, "mean_difference": 0.667, "mean_absolute_difference_as_percent_of_the_mean_size": 0.7, "mean_absolute_difference_in_changes_between_members_as_percent_of_their_mean_size": 3.1}, "PBEsol against r²SCAN": {"on_each_member's_sign": {"agree": 3, "disagree": 0}, "on_each_pair's_order": {"agree": 3, "disagree": 0}, "mean_difference": -1.77, "mean_absolute_difference_as_percent_of_the_mean_size": 2.0, "mean_absolute_difference_in_changes_between_members_as_percent_of_their_mean_size": 3.1}}}, {"quantity": "the guest's mean stiffness against being moved alone, as a change in per cent from that of the atom that it replaces", "methods_and_checks": ["Each value is from VASP's force constants in that method, our T-matrix for one defect, and phono3py's Boltzmann equation, with our own sum over the three lowest branches. HSE06 and PBEsol take part of their force constants from r²SCAN, so the three aren't independent. Scattering by free carriers is left out, and for dopants that give them the measured added resistivity is typically four times r²SCAN's. For other impurities r²SCAN's is typically off by a factor of 1.6, either way. Both missed our pass mark of 1.5."], "members": [{"member": "a charge of +2", "r²SCAN": 5.0, "HSE06": 5.0, "PBEsol": 1.0}, {"member": "a charge of +1", "note": "It's rough in every method, for a reason that its own record gives.", "r²SCAN": -12.0, "HSE06": -11.0, "PBEsol": -11.0}, {"member": "a charge of 0", "note": "It's rough in every method, for a reason that its own record gives.", "r²SCAN": -19.0, "HSE06": -18.0, "PBEsol": -18.0}], "agreement": {"margin": 2.0, "all methods": {"on_each_member's_sign": {"agree": 2, "disagree": 0, "too_close_to_tell": 1}, "on_each_pair's_order": {"agree": 3, "disagree": 0}}, "HSE06 against r²SCAN": {"on_each_member's_sign": {"agree": 3, "disagree": 0}, "on_each_pair's_order": {"agree": 3, "disagree": 0}, "mean_difference": 0.667, "mean_absolute_difference_as_percent_of_the_mean_size": 5.6, "mean_absolute_difference_in_changes_between_members_as_percent_of_their_mean_size": 4.2}, "PBEsol against r²SCAN": {"on_each_member's_sign": {"agree": 2, "disagree": 0, "too_close_to_tell": 1}, "on_each_pair's_order": {"agree": 3, "disagree": 0}, "mean_difference": -0.667, "mean_absolute_difference_as_percent_of_the_mean_size": 16.7, "mean_absolute_difference_in_changes_between_members_as_percent_of_their_mean_size": 20.8}}}]}